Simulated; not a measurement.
{"material": "P-3m1 Co₂AlSi₂(0001) on P6₃/mmc Zn(0001)", "family": "joints between two conductors", "design": {"substrate": "Zn", "film": "Co2AlSi2", "fit": 1}, "method": "One abrupt interface between two stoichiometric slabs in vacuum, at 0 K, with the film strained to the substrate. Indices are on the axes of each space group's standard setting. Each crystal was relaxed beforehand in r²SCAN+rVV10 in VASP. The learned potential PET-MAD ranked its faces and endings, and with D3 chose the arrangement, and but for magnetic metals and some other magnets set the film's thinning and inner displacements and each slab's far face, which DFT holds as they are. r²SCAN+rVV10 in our DFT code (PAW, 480 eV, dipole correction) relaxed up to 6 Å on each side of the interface, and the same atoms of each slab alone, for up to three pairs of endings. The values are those of the pair with the highest work of separation less the cost of its two cuts, which is the potential's less what the bare slabs gain in DFT.", "check_against_measurements": {"summary": "The works were compared with published values for 30 pairs. The 6 pairs of solid elements, whose values rest on estimated surface energies, were 0.27 J/m² off (root mean square), but the 24 of a metal on a carbide, nitride or boride, mostly measured as liquid drops and then raised by 28% (the median by which the solid metals' calculated surface energies exceed their liquids' measured surface tensions), were 1.3 J/m² too high on average, and their differences hardly beat predicting none (1.15 against 1.26 J/m²). The work functions of 41 faces, nearly all of elements, were 0.31 eV off, and 0.11 eV too low on average. Works between other compounds, and the distance, are unchecked. About a fifth of the library was added after this comparison: most of its magnets, ordered alloys and semimetals, every crystal of over 24 atoms, and those with Pr, Nd or a noble gas.", "properties": {"work of separation": {"bar": "missed, with an error in a change of 1.18 J/m², against a bar of 0.45 and 1.44 for predicting no change", "least_change_taken_as_resolved": "1.45 J/m²"}, "contact potential": {"bar": "missed, with an error in a change of 0.41 eV, against a bar of 0.30 and 0.82 for predicting no change", "least_change_taken_as_resolved": "0.45 eV"}}}, "warnings": ["Nothing tests how far the two crystals would react in time, or whether this interface could be grown. Other faces, endings or oxygen contents can give very different values."], "substrate": {"formula": "Zn", "space_group": "P6_3/mmc", "lattice_lengths_A": [2.628, 2.628, 4.727], "face": "(0001)", "cells_in_the_ending": 1, "outer_planes_before_relaxing": "Zn, Zn at 2.4 Å", "bare_work_function_eV": 4.26}, "film": {"formula": "Co2AlSi2", "space_group": "P-3m1", "lattice_lengths_A": [3.884, 3.884, 4.58], "face": "(0001)", "cells_in_the_ending": 1, "outer_planes_before_relaxing": "Si, Co at 0.9 Å, Al at 1.6 Å, Co at 2.3 Å", "on_the_relaxed_bare_face": "each element's outermost atom lies at a depth of 0.0 Å for Si, 0.8 Å for Co and 1.4 Å for Al", "note": "The lattice lengths are the unstrained crystal's, and the bare levels the strained film's.", "bare_work_function_eV": 5.16}, "fit": "4 cells of Co₂AlSi₂(0001) on 9 of Zn(0001), with [2-1-10] along [11-20], in 53.8 Å² and 105 atoms; the film is strained by +1.5% and +1.5% in the plane and −0.4% along its normal", "values": {"work_of_separation_J_per_m2": 1.52, "shortest_distance_across_A": 2.46, "contact_potential_eV": 0.9}, "standard_errors": {}, "definitions": {"work_of_separation_J_per_m2": "The energy to part the interface into two relaxed slabs, with the film still strained.", "shortest_distance_across_A": "The shortest distance between an atom of the substrate and one of the film.", "contact_potential_eV": "The film's work function less the substrate's, on the bare faces that join."}, "search": ["the learned potential PET-MAD, with D3's dispersion, relaxed 32 placings, and has a work of separation of 2.05 J/m² for this one", "Zn ends, before relaxing and in one cell of its face, in Zn, Zn at 2.4 Å", "Co₂AlSi₂ ends, before relaxing and in one cell of its face, in Si, Co at 0.9 Å, Al at 1.6 Å, Co at 2.3 Å"], "other_endings": [], "bonding": "shortest distance across 2.46 Å (Si–Zn, the film's atom first); contacts within 1.17 times their covalent radii and 0.7 Å of both atoms' shortest: Si–Zn 14.9 per nm² at 2.46–2.68 Å, Co–Zn 9.3 per nm² at 2.49–2.61 Å", "structure": {"cell_A": [[7.883, 0.0, 0.0], [-3.942, 6.827, 0.0], [0.0, 0.0, 38.4]], "symbols": "Zn Zn Zn Zn Zn Zn Zn Zn Zn Zn Zn Zn Zn Zn Zn Zn Zn Zn Zn Zn Zn Zn Zn Zn Zn Zn Zn Zn Zn Zn Zn Zn Zn Zn Zn Zn Zn Zn Zn Zn Zn Zn Zn Zn Zn Si Co Al Co Si Si Co Al Co Si Si Co Al Co Si Si Co Al Co Si Si Co Al Co Si Si Co Al Co Si Si Co Al Co Si Si Co Al Co Si Si Co Al Co Si Si Co Al Co Si Si Co Al Co Si Si Co Al Co Si", "substrate_atoms": 45, "positions_from_the_learned_potential_A": [[1.31, 0.76, 7.32], [-0.0, 1.52, 9.7], [1.31, 0.76, 12.0], [-0.1, 1.45, 15.27], [1.44, 0.38, 17.39], [-0.01, 3.03, 7.32], [-1.32, 3.79, 9.7], [0.0, 3.03, 12.0], [-1.18, 3.72, 14.23], [-0.16, 3.14, 17.4], [-1.32, 5.31, 7.32], [-2.63, 6.07, 9.7], [-1.31, 5.31, 12.0], [-2.66, 6.18, 14.28], [-1.23, 5.27, 16.37], [3.93, 0.76, 7.32], [2.62, 1.52, 9.7], [3.94, 0.76, 12.0], [2.24, 1.74, 14.23], [3.8, 0.85, 16.31], [2.62, 3.03, 7.32], [1.31, 3.79, 9.7], [2.63, 3.03, 12.0], [1.32, 3.91, 15.27], [3.02, 3.12, 17.39], [1.31, 5.31, 7.32], [-0.0, 6.07, 9.7], [1.31, 5.31, 12.0], [0.01, 6.05, 14.22], [1.28, 5.41, 17.35], [6.56, 0.76, 7.32], [5.25, 1.52, 9.7], [6.57, 0.76, 12.0], [5.28, 1.51, 14.22], [6.48, 0.74, 17.36], [5.25, 3.03, 7.32], [3.94, 3.79, 9.7], [5.26, 3.03, 12.0], [3.83, 3.76, 14.29], [5.35, 2.98, 16.37], [3.93, 5.31, 7.32], [2.62, 6.07, 9.7], [3.94, 5.31, 12.0], [2.6, 6.08, 14.23], [3.89, 5.34, 16.38], [-0.51, 3.34, 31.08], [5.4, 2.2, 30.34], [-2.49, 4.48, 29.69], [-0.51, 3.34, 28.81], [5.4, 2.21, 28.03], [-0.52, 3.34, 26.59], [5.4, 2.2, 25.76], [-2.49, 4.48, 25.03], [-0.52, 3.34, 24.3], [5.39, 2.19, 23.46], [-0.51, 3.33, 22.08], [5.39, 2.17, 21.22], [-2.49, 4.48, 20.53], [-0.52, 3.34, 19.83], [5.36, 2.32, 18.95], [3.43, 3.34, 31.08], [1.46, 2.2, 30.34], [1.46, 4.48, 29.69], [3.43, 3.34, 28.81], [1.46, 2.21, 28.03], [3.42, 3.34, 26.59], [1.46, 2.2, 25.76], [1.46, 4.48, 25.03], [3.43, 3.34, 24.3], [1.45, 2.2, 23.48], [3.41, 3.33, 22.07], [1.46, 2.2, 21.26], [1.45, 4.5, 20.48], [3.43, 3.34, 19.81], [1.45, 2.2, 19.04], [-2.49, 6.76, 31.08], [3.43, 5.62, 30.34], [-0.51, 1.07, 29.69], [-2.48, 6.76, 28.81], [3.43, 5.62, 28.03], [-2.49, 6.75, 26.59], [3.43, 5.61, 25.76], [-0.52, 1.06, 25.03], [-2.49, 6.75, 24.3], [3.42, 5.62, 23.46], [-2.48, 6.77, 22.07], [3.41, 5.62, 21.21], [-0.54, 1.05, 20.48], [-2.49, 6.74, 19.81], [3.52, 5.56, 18.93], [1.46, 6.76, 31.08], [-0.51, 5.62, 30.34], [3.43, 1.07, 29.69], [1.46, 6.76, 28.81], [-0.51, 5.62, 28.03], [1.45, 6.75, 26.59], [-0.52, 5.61, 25.76], [3.43, 1.06, 25.03], [1.46, 6.75, 24.3], [-0.51, 5.62, 23.46], [1.45, 6.75, 22.01], [-0.5, 5.63, 21.22], [3.45, 1.05, 20.45], [1.48, 6.74, 19.57], [-0.64, 5.58, 18.95]], "relaxed_positions_A": [[1.31, 0.76, 7.32], [-0.0, 1.52, 9.7], [1.31, 0.76, 12.0], [-0.08, 1.48, 15.25], [1.41, 0.42, 17.4], [-0.01, 3.03, 7.32], [-1.32, 3.79, 9.7], [0.0, 3.03, 12.0], [-1.21, 3.74, 14.26], [-0.16, 3.13, 17.42], [-1.32, 5.31, 7.32], [-2.63, 6.07, 9.7], [-1.31, 5.31, 12.0], [-2.66, 6.18, 14.32], [-1.25, 5.28, 16.43], [3.93, 0.76, 7.32], [2.62, 1.52, 9.7], [3.94, 0.76, 12.0], [2.31, 1.7, 14.22], [3.77, 0.86, 16.3], [2.62, 3.03, 7.32], [1.31, 3.79, 9.7], [2.63, 3.03, 12.0], [1.31, 3.88, 15.25], [2.98, 3.13, 17.4], [1.31, 5.31, 7.32], [-0.0, 6.07, 9.7], [1.31, 5.31, 12.0], [0.02, 6.05, 14.26], [1.27, 5.41, 17.34], [6.56, 0.76, 7.32], [5.25, 1.52, 9.7], [6.57, 0.76, 12.0], [5.29, 1.51, 14.26], [6.46, 0.75, 17.35], [5.25, 3.03, 7.32], [3.94, 3.79, 9.7], [5.26, 3.03, 12.0], [3.83, 3.76, 14.32], [5.32, 2.99, 16.43], [3.93, 5.31, 7.32], [2.62, 6.07, 9.7], [3.94, 5.31, 12.0], [2.59, 6.09, 14.29], [3.89, 5.34, 16.43], [-0.5, 3.33, 31.15], [5.41, 2.2, 30.41], [-2.47, 4.47, 29.77], [-0.5, 3.33, 28.89], [5.41, 2.2, 28.1], [-0.5, 3.33, 26.67], [5.41, 2.19, 25.84], [-2.47, 4.47, 25.1], [-0.5, 3.33, 24.37], [5.4, 2.18, 23.52], [-0.49, 3.32, 22.14], [5.41, 2.16, 21.29], [-2.47, 4.47, 20.58], [-0.51, 3.33, 19.88], [5.4, 2.3, 19.01], [3.44, 3.33, 31.15], [1.47, 2.2, 30.41], [1.47, 4.47, 29.77], [3.44, 3.33, 28.89], [1.47, 2.2, 28.1], [3.44, 3.33, 26.67], [1.47, 2.19, 25.84], [1.47, 4.47, 25.1], [3.44, 3.33, 24.37], [1.47, 2.19, 23.54], [3.43, 3.31, 22.13], [1.48, 2.19, 21.32], [1.47, 4.49, 20.55], [3.45, 3.33, 19.84], [1.45, 2.2, 19.1], [-2.47, 6.75, 31.15], [3.44, 5.61, 30.41], [-0.5, 1.06, 29.77], [-2.47, 6.75, 28.89], [3.44, 5.61, 28.1], [-2.48, 6.74, 26.67], [3.44, 5.6, 25.84], [-0.5, 1.05, 25.1], [-2.47, 6.74, 24.37], [3.43, 5.61, 23.52], [-2.47, 6.76, 22.13], [3.43, 5.61, 21.28], [-0.52, 1.04, 20.55], [-2.47, 6.73, 19.84], [3.52, 5.56, 18.99], [1.47, 6.75, 31.15], [-0.5, 5.61, 30.41], [3.44, 1.06, 29.77], [1.47, 6.75, 28.89], [-0.5, 5.61, 28.1], [1.47, 6.74, 26.67], [-0.5, 5.6, 25.84], [3.44, 1.05, 25.1], [1.47, 6.74, 24.37], [-0.5, 5.61, 23.52], [1.47, 6.74, 22.09], [-0.48, 5.62, 21.29], [3.46, 1.04, 20.5], [1.49, 6.73, 19.59], [-0.6, 5.56, 19.01]], "largest_force_eV_per_A": 0.015}, "run_times": ["structure search with the learned potential PET-MAD and D3 (105 atoms): 148 s on 16 vCPUs (AMD EPYC).", "r²SCAN+rVV10 relaxation of a slab in our DFT code, 3 runs (45 to 105 atoms): 31 to 406 s each on 16 vCPUs (AMD EPYC).", "r²SCAN+rVV10 single point of a slab in our DFT code, 3 runs (45 to 105 atoms): 51 to 364 s each on 16 vCPUs (AMD EPYC)."]}